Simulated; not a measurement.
{"formula": "Ti3Mn2Ir", "space_group": "P4/mmm", "property": "optical response and colour of a metal", "method": {"name": "r²SCAN", "program": "dft", "known_error": "In our tests on 21 metals, its reflectance near 633 nm missed the measured one by 4 percentage points in the median, but by 19 to 28 in copper, TiN and AuAl₂, and in an earlier test by 38 in VN."}, "notes": ["The spectrum is that of independent particles, without local fields or spin–orbit coupling. The free electrons' damping isn't calculated, but taken as 0.1 eV. The transitions between bands are smeared by 0.1 eV, and their lifetimes, which would smooth peaks and dips, are left out.", "A reflectance is a flat surface's at normal incidence, and the colour is that of its mirror reflection in daylight. They and ε are means over polarisations. The film is free-standing and has that mean ε, and the sunlight is AM1.5G. The sphere is far smaller than the wavelength, and a value for a range is a mean over photon energy. The dip is the lowest clear local minimum from 390 to 750 nm, and its place is only rough.", "These are the figures of the magnetic order that is given, and can change much with that order. The plasma energy and colour can be far off if the moments are false.", "The lowest plasmon is taken as the first energy at which ε₁ rises through zero with an ε₂ under 2, or under 5 if that zero is sharp. The strongest peak of energy loss can lie far higher. Over 8 eV ε₁ often grazes zero, so the plasmon can be many eV wide, and another zero could have counted. Its energy hasn't been tested against measurement.", "The remaining notes are on the crystal's structure and ground state.", "r²SCAN can give a metal moments that are too large, or that the real one lacks, and can choose the wrong order."], "structure": {"cell": {"a": 3.008, "c": 9.093}, "sites": [["Ti", "1a", 0, 0, 0], ["Ti", "2g", 0, 0, 0.3208], ["Mn", "2h", 0.5, 0.5, 0.1653], ["Ir", "1d", 0.5, 0.5, 0.5]], "relaxed_in": "r²SCAN", "starting_structure": "a calculated one from the Alexandria database"}, "values": {"unscreened_plasma_energy_of_free_electrons_eV": 4.07, "least_unscreened_plasma_energy_over_polarisations_eV": 3.46, "polarisation_of_plasmon_and_onset": "across c", "lowest_plasmon_eV": 14.83, "interband_onset_eV": null, "reflectance_percent": {"450 nm": 54, "550 nm": 54, "633 nm": 57, "650 nm": 57}, "permittivity_at_633_nm": {"ε1": 7.1, "ε2": 30}, "dip_in_reflectance": {"wavelength_nm": 510, "reflectance_percent": 53}, "interband_ε2": {"0.5 eV": 48, "0.75 eV": 26, "1 eV": 25, "1.25 eV": 29, "1.5 eV": 31, "2 eV": 29, "3 eV": 27, "5 eV": 13}, "colour_CIELAB": {"L*": 79, "a*": 2, "b*": 1, "C*": 2}, "sunlight_absorbed_by_an_opaque_piece_percent": 43, "daylight_through_a_10_nm_film_percent": 16, "width_of_hyperbolic_range_eV": 0.0, "absorption_of_a_small_sphere_in_water_um2_per_um3": {"400 to 700 nm": 8.7, "700 to 1350 nm": 3.5}, "mean_interband_ε2_from_800_to_2500_nm": 30}, "ground_state": {"method": "r²SCAN", "program": "dft", "energy_above_hull_meV_per_atom": 25, "magnetic_order": "ferrimagnetic"}, "notes_on_the_results": {"notes": ["The free electrons' plasma energy is 4.07 eV (4.3 across c and 3.5 along c). The plasmon is given for light polarised across c, where the crystal conducts best. That polarisation's ε₁ first rises through zero at 0.80 eV, but with an ε₂ of 30 that is too damped to count as a plasmon. The lowest zero that is sharp, or has little loss, is the plasmon at 14.83 eV.", "Up to 8 eV, the mean ε₂ of the transitions between bands has a local peak of 33 at 1.7 eV. For light polarised across c, the ε₂ of the transitions between bands is already over 1 at 0.3 eV, the lowest energy that is looked at, so no onset is given. A clear window, in which it stays under 1 just above the plasmon, is looked for only where the plasmon lies under 5 eV.", "At 633 nm, depending on the polarisation, it reflects 58% across c and 55% along c, a contrast of 2 points by the unrounded values.", "The absorption of a small sphere of it in water has no strong, clear peak between 0.5 and 5 eV, but rises to 33 μm² per μm³ by 5 eV. The sphere's plasmon needs ε₁ near −3.5 and a small ε₂.", "From 3.24 eV to 3.30 eV, ε₁ is negative for one polarisation and positive for another. But to count as hyperbolic it has to be larger in size than ε₂ in both, and no such range is 0.05 eV wide. Within that stretch it comes nearest at 3.27 eV, where ε is 0.50 + 26i across c and −0.41 + 25i along c."]}, "run_times": {"this_property": ["r²SCAN single point with independent-particle optics (6 atoms, 1,024 k-points, 100 bands, k·p interpolation between the k-points, spin-polarised): 3.1 min on 4 vCPUs (AMD EPYC)."]}}